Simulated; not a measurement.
{"formula": "HgIn4P4S", "space_group": "R3m", "property": "point defect", "of": {"defect": "O on P's site", "site": ["P", "3a", 0, 0, 0.0481]}, "method": {"name": "HSE06 supercell at one k-point, with the atoms held where r²SCAN+rVV10 left them after a search in PBEsol, and corrected for its size", "program": "VASP 6.6.1, with our DFT code for the band gap and the permittivities, and pydefect 0.10.1 for the correction"}, "notes": ["Charges from +1 to −1 were calculated, in a supercell of 70 atoms whose images lie 11.0 Å apart. There, at one mean-value k-point, away from Γ, VASP relaxed 13 defect structures with PBEsol, and then, with r²SCAN+rVV10, the best at each charge that the defect held. A relaxation stops, often at its first step in the second functional, once it is predicted to gain under 4 meV more in the first or 8 meV in the second, and that gain is counted. One that runs out of steps may have up to 50 meV left. The size correction (after Kumagai and Oba) uses a static permittivity of 13.1 to 15.1 by axis. Of three sites it is on the one that is lowest at a charge of +1, by 0.03 and 0.12 eV in PBEsol. Its other charges were started only there, and on another site its levels may differ. Of the four sites that P has, only three were calculated.", "Only the nearest neighbours are listed, so longer bonds may be left out.", "A shallow level's depth isn't the hybrid's own, since the model takes its mass and permittivity from the study in r²SCAN.", "The remaining notes are on the crystal's structure and ground state.", "Without spin–orbit coupling, a narrow gap in r²SCAN+rVV10 of a compound of Sb, Te, Hg or Tl can be too wide as well as too narrow."], "structure": {"cell": {"a": 4.158, "c": 51.099}, "sites": [["Hg", "3a", 0, 0, 0], ["In", "3a", 0, 0, 0.1974], ["In", "3a", 0, 0, 0.3976], ["In", "3a", 0, 0, 0.5969], ["In", "3a", 0, 0, 0.7975], ["P", "3a", 0, 0, 0.0481], ["P", "3a", 0, 0, 0.2474], ["P", "3a", 0, 0, 0.4477], ["P", "3a", 0, 0, 0.8475], ["S", "3a", 0, 0, 0.6455]], "relaxed_in": "r²SCAN+rVV10", "starting_structure": "a calculated one, made by putting other elements into a structure from the Materials Project or the Crystallography Open Database and relaxing it with the learned potential PET-OMat"}, "values": {"host_band_gap_eV": 1.17, "stable_charges": [1, 0], "transition_levels": [{"charges": "+1/0", "above_valence_band_eV": 1.17, "below_conduction_band_eV": 0.0, "kind": "shallow donor"}]}, "ground_state": {"method": "r²SCAN+rVV10", "program": "our DFT code", "energy_above_hull_meV_per_atom": 26, "magnetic_order": "none"}, "notes_on_the_results": {"notes": ["VASP then ran HSE06 on four of the defect's structures and on the perfect cell, with the atoms held. Those are the states that were stable in r²SCAN or might become so, and the hybrid hasn't tested any other charge. The valence-band top is the perfect cell's highest level, moved by r²SCAN's step from its k-point to the true top, and the gap of 1.2 eV is HSE06's by our DFT code. These values leave out spin–orbit coupling, which narrows the ground state's gap by 0.04 eV.", "As the Fermi level rises through the gap, the defect's charge goes from +1 to 0. (+1/0) is shallow: no deeper state of its electron was found, and a hydrogen-like model with a calculated band mass of 0.098 free-electron masses binds it by under 0.01 eV. No negative state was found to be stable in the gap (though the crossing (+1/−1) lies only 0.07 eV inside the conduction band).", "Counting from the valence-band top, the study from r²SCAN+rVV10's energies, in the same gap, has (+1/−1) at 1.04 eV.", "At a charge of +1, it has 3 In at 2.19 Å, where P had 1 Hg at 2.46 Å and 3 In at 2.54 Å (of which 1 Hg is now 3.60 Å away), and lies 0.4 Å off the site, and one Hg atom has moved 0.7 Å away from the defect's site."], "on_the_method": {"known_error": "Twenty donors' levels were 0.13 eV from measured ones on average, but the eight deeper than 0.1 eV were 0.3 off and the worst 1.2."}}, "run_times": {"this_property": ["Our DFT code, r²SCAN single point, 2 runs (10 atoms): 12 s (49 k-points) and 19 s (196 k-points) on 4 vCPUs (AMD EPYC).", "Our DFT code, r²SCAN single point with band energies, 2 runs (10 atoms, 121 k-points): 11 s (bands at 3 k-points) and 28 s (bands at 72 k-points) on 4 vCPUs (AMD EPYC).", "Our DFT code, HSE06 single point with band energies (10 atoms, 100 k-points, bands at 1 k-point): 29 min on 16 vCPUs (AMD EPYC).", "Our DFT code, r²SCAN single point with band energies (10 atoms, 100 k-points, bands at 4 k-points): 9 s on 4 vCPUs (AMD EPYC).", "Our DFT code, r²SCAN DFPT Γ-point phonons, permittivity and Born charges with their ground state (10 atoms, 121 k-points, 800-point k-mesh for the density and further k-points of its own for the field's response): 1.8 min on 16 vCPUs (AMD EPYC).", "pydefect, finite-size charge corrections, 17 runs: 2 to 9 s each on 4 vCPUs, summing to 55 s.", "Its runs, timed or not, include those on the perfect crystal, and the semilocal search for the defect's structures."]}}